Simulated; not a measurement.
{"formula": "PaPu2Zn6", "space_group": "R-3m", "property": "Bader charges", "method": {"name": "r²SCAN, with Bader's analysis of the density", "program": "our DFT code", "known_error": "In our tests on over 100 crystals, our DFT code's and VASP's mean charges of an element differed by 0.01 e in the median, and by about 0.3 e at most, in perchlorates, where our DFT code's match a calculation with all the electrons."}, "notes": ["A Bader charge is not an oxidation state: in a salt it's usually smaller, and in an alloy it also counts how the atoms share the space.", "Our own script averages the atoms' charges, and gives any maximum of the density on a bond between two like atoms of a non-metal or metalloid to those atoms.", "Electrons between the atoms, as in an electride, count as an atom's unless the density has a maximum there.", "The values leave out spin–orbit coupling.", "The remaining notes are on the crystal's structure and ground state.", "Few compounds of Pa have been made, so a missing competing phase is likelier than usual.", "A partly filled 5f shell has several states in r²SCAN, and a calculation can end in one that is up to 0.1 eV per atom above the lowest, with another gap and another ranking of the magnetic orders. In our tests, r²SCAN's volumes for metals with moments on uranium, plutonium or americium ran from 6% too small to 15% too large.", "DFT can miss strong correlation in the 5f bands of protactinium and plutonium, so the real states at the Fermi level may be quite different.", "r²SCAN can give a metal moments that are too large, or that the real one lacks, and can choose the wrong order."], "caution": "The crystal's structure or ground state is in some doubt; see the notes after the results.", "structure": {"cell": {"a": 8.141, "c": 8.727}, "sites": [["Pa", "3a", 0, 0, 0], ["Pu", "6c", 0, 0, 0.3249], ["Zn", "18g", 0.3303, 0, 0.5]], "relaxed_in": "r²SCAN", "starting_structure": "a calculated one from the Alexandria database"}, "values": {"mean_charges_e": {"Pa": 0.98, "Pu": 0.74, "Zn": -0.41}, "mean_basin_volumes_Å3": {"Pa": 22.1, "Pu": 21.1, "Zn": 17.1}}, "ground_state": {"method": "r²SCAN", "program": "our DFT code", "energy_above_hull_meV_per_atom": 0, "magnetic_order": "ferromagnetic"}, "notes_on_the_results": {"notes": ["The remaining notes are on the crystal's structure and ground state.", "The ground state's moments on protactinium and plutonium are the spins alone, without the orbital moments that spin–orbit coupling brings. The real moments on protactinium and plutonium, and their order, may be quite different, and in many such metals they vanish.", "Spin–orbit coupling takes the ground state's density of states at the Fermi level from 0.41 to 0.49 per eV per atom."]}, "run_times": {"this_property": ["Our DFT code, r²SCAN single point with Bader charges (9 atoms, 704 k-points, spin-polarised): 43 s on 16 vCPUs (Intel Xeon)."]}}